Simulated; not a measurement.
{"material": "amorphous SiO₂/largely crystalline HfO₂ with an oxide layer of 75% Gd and 25% Ge", "family": "dipole layers between amorphous silica and largely crystalline hafnia", "design": {"dopant": "Ge", "codopant": "Gd", "share": 75}, "added_cations_1e14_per_cm2": {"Gd": 5.44, "Ge": 1.81}, "method": "Learned potentials made this structure. NEP89 quenched the two films, and PET-MAD relaxed them, and then, with every mass set to 25 u, melted the middle of the stack at 5000 K, held it at 3200 K for 4.5 ps, cooled it to 1400 K in 9 ps and then to 100 K, and relaxed it. r²SCAN in VASP at 420 eV (PAW, Γ point, dipole correction) then relaxed it for up to 12 steps, towards 0.12 eV/Å. Atoms tagged 0 stayed where the potentials put them, and those tagged 2 moved as one body. A threshold shift is the vacuum step of a blank, which is the same stack with a layer of HfO₂, less this stack's. The learned potential is poor for open 4f shells, so it melted Y in place of Gd, and only the DFT relaxation tells the two apart. There Gd is trivalent, with its 4f electrons held in the core, so their levels are left out of the gap. Our DFT code has no PAW file of Eu, Gd or Yb with 4f in the core, so VASP calculated these cells. The undoped ones are our DFT code's.", "check_against_measurements": "This method missed its check: for six elements, differences between mean shifts were 0.32 V off, where 0.25 was allowed and predicting no change gives 0.44. That supports a large change's direction, and not its size. The other quantities are unchecked. Measured with Gd alone, in other stacks: about −0.35 V from a cap of unknown dose, though +0.11 V without the gate's silicon overlayer (Caraveo-Frescas et al., Applied Physics Letters, 2012). No measured shift was compared for Ge.", "limits": "There is no silicon channel, gate metal or fixed charge, and the layer was put at the interface by hand. The potentials have no explicit long-range electrostatics. PET-MAD's energies favour large dipoles more than r²SCAN's do, so it probably exaggerates differences between layers. The slab's free faces can set its gap. The melt's height is fixed by an assumed volume for each oxide, which the added thickness mostly repeats.", "note": "This is one small glass. Its step scatters from glass to glass by 0.6 to 1.2 V, depending on the layer, so only the mean of many is a prediction. A state's shares are of its weight inside VASP's PAW spheres, and another division would give other shares.", "zero_of_the_shifts": "The blank only adds HfO₂ to HfO₂, which should shift nothing, yet its vacuum step lies 0.26 ± 0.05 V from that of the stack with no layer, for an unknown cause. So the zero of these shifts is unsure by about that much, and those from the blank were mostly more negative than the measured ones.", "threshold_shift_of_all_cells_V": {"mean": -0.382, "standard_error": 0.074, "cells": 127, "mean_from_the_stack_with_no_layer": -0.122}, "r2SCAN": {"vacuum_step_hafnia_less_silica_eV": -0.896, "slab_gap_eV": 3.937, "highest_filled_state_shares": {"Si": 0.0, "O": 0.92, "Hf": 0.05, "Ge": 0.0, "Gd": 0.02}, "lowest_empty_state_shares": {"Si": 0.04, "O": 0.41, "Hf": 0.12, "Ge": 0.17, "Gd": 0.27}, "threshold_shift_V": -1.126, "largest_force_left_eV_per_angstrom": 0.103, "dopants": {"Gd": {"effective_coordination_number": 5.37, "oxygen_bond_angstrom": 2.289, "share_of_its_oxygens_on_Si": 0.54, "share_of_its_oxygens_on_Hf": 0.42}, "Ge": {"effective_coordination_number": 3.88, "oxygen_bond_angstrom": 1.767, "share_of_its_oxygens_on_Si": 0.38, "share_of_its_oxygens_on_Hf": 0.25}}, "Si_O_Si_bridges": 39, "oxygens_on_one_Si": 19, "O_O_bonds": 0}, "structure_from_the_learned_potentials": {"cell_angstrom": [10.5, 10.5, 29.0], "elements": "Si O Si O Si O Si Si O O O Si O Si O O O Si O O O O Si O Si O O O O Si O O O O O O Si Si Si Si Si O O O O O Si O O O O O O O O O Si O O O Si Si O O O Si O Si O O Si Si O O Hf Hf O O Hf O Hf O O O O Hf Hf O Hf O Hf O O Hf O O O O O Hf O Hf O O O O Hf O O O O Hf O O Hf O O Hf Hf O O Hf O Hf Hf O Hf O O O Hf O O O Hf O O O O O O Hf Hf O O Ge O O O Gd O O O Ge O O Gd Gd Gd O O O Gd Gd O", "tags": "010100001111110111111101100110010010111010000111100000100001010011010010121221122121122112221112211121211111221211112211122212121221221222121222111111111111111111111", "positions_angstrom": [[3.743, 9.258, 7.178], [8.525, 2.682, 10.098], [0.996, 9.025, 6.336], [3.724, 1.554, 10.77], [5.669, 6.847, 7.344], [3.729, 0.395, 7.391], [1.188, 6.043, 6.017], [9.689, 3.949, 5.786], [7.46, 7.437, 11.015], [1.028, 10.189, 15.048], [7.675, 3.441, 12.461], [8.708, 1.276, 9.24], [1.318, 8.55, 10.571], [1.721, 4.109, 10.67], [6.398, 7.084, 8.769], [9.61, 8.312, 20.292], [4.292, 8.891, 14.706], [4.39, 2.423, 16.519], [0.471, 4.652, 9.778], [8.916, 0.101, 10.288], [7.203, 0.987, 13.374], [1.319, 2.548, 11.023], [3.985, 4.706, 6.138], [5.819, 3.008, 10.714], [3.467, 9.764, 19.947], [5.349, 4.508, 5.213], [6.988, 3.467, 7.046], [2.882, 1.864, 16.033], [1.718, 4.171, 14.581], [10.188, 5.199, 8.451], [9.614, 4.097, 7.413], [6.842, 8.968, 12.961], [8.946, 6.193, 8.736], [3.477, 3.138, 6.377], [9.682, 1.65, 13.289], [4.702, 2.614, 8.458], [3.808, 7.806, 13.599], [8.205, 2.245, 13.509], [4.383, 2.84, 10.013], [4.295, 1.884, 7.074], [7.344, 3.5, 10.841], [2.595, 9.152, 6.029], [4.532, 5.652, 7.389], [8.241, 4.316, 5.08], [0.747, 9.041, 7.947], [3.23, 4.012, 10.033], [1.378, 9.127, 12.091], [6.56, 8.571, 16.63], [7.893, 2.995, 14.899], [8.18, 1.117, 6.042], [0.695, 7.567, 5.67], [9.844, 1.242, 8.051], [0.072, 10.287, 5.848], [0.232, 5.026, 5.199], [1.843, 0.314, 9.498], [2.716, 5.594, 5.613], [6.854, 4.629, 5.895], [5.634, 1.477, 6.262], [7.288, 1.22, 8.453], [4.844, 7.486, 12.375], [9.772, 1.103, 6.4], [6.514, 7.488, 12.414], [5.046, 8.304, 6.841], [3.22, 8.6, 8.571], [7.308, 5.008, 10.322], [7.587, 6.456, 9.684], [6.85, 6.189, 6.405], [1.79, 9.218, 9.159], [0.929, 5.877, 7.628], [10.278, 2.436, 5.602], [2.156, 1.175, 10.823], [7.044, 1.832, 6.957], [4.51, 8.466, 20.326], [3.207, 2.996, 21.907], [8.251, 10.147, 19.877], [1.958, 6.488, 23.493], [6.061, 4.743, 23.917], [1.774, 0.22, 12.095], [0.537, 8.56, 18.552], [0.812, 4.739, 23.92], [1.959, 2.99, 23.493], [4.374, 4.641, 20.109], [8.456, 2.99, 21.908], [1.757, 8.087, 16.942], [1.854, 5.038, 11.992], [9.87, 8.238, 22.389], [7.208, 2.991, 23.494], [7.132, 3.515, 17.842], [3.134, 2.938, 19.767], [0.814, 8.239, 23.914], [4.621, 8.242, 22.389], [5.735, 9.992, 22.104], [3.727, 0.943, 20.162], [7.949, 3.068, 19.835], [1.902, 4.602, 20.399], [0.813, 1.241, 23.916], [8.455, 6.494, 21.907], [1.428, 2.598, 18.847], [9.453, 3.115, 18.509], [2.832, 6.315, 19.726], [3.254, 4.744, 23.866], [5.586, 4.768, 18.391], [0.484, 6.487, 22.104], [4.126, 9.667, 18.302], [4.393, 4.089, 13.144], [4.408, 6.579, 18.346], [5.586, 8.178, 18.412], [2.412, 5.049, 17.942], [0.486, 2.991, 22.103], [3.205, 9.99, 21.906], [7.83, 5.441, 15.816], [9.871, 4.739, 22.39], [6.914, 6.44, 18.082], [6.931, 4.818, 19.998], [10.484, 1.275, 18.226], [10.22, 7.313, 15.304], [8.505, 1.244, 23.865], [1.957, 9.989, 23.491], [8.213, 7.308, 16.329], [9.711, 1.179, 20.234], [9.374, 10.032, 18.202], [9.871, 1.241, 22.39], [6.063, 1.241, 23.919], [7.207, 6.491, 23.492], [8.726, 3.741, 16.617], [3.255, 8.241, 23.864], [8.292, 6.647, 19.723], [3.255, 1.242, 23.859], [10.095, 2.07, 16.334], [8.502, 4.742, 23.862], [4.621, 4.742, 22.39], [4.987, 3.889, 16.043], [8.506, 8.241, 23.866], [8.455, 9.992, 21.908], [0.559, 4.538, 18.856], [5.734, 2.991, 22.105], [3.206, 6.491, 21.907], [6.064, 8.244, 23.916], [9.516, 4.95, 20.21], [0.482, 9.99, 22.104], [7.095, 1.265, 19.754], [4.623, 1.241, 22.388], [7.209, 9.991, 23.494], [5.734, 6.493, 22.102], [7.09, 8.444, 19.717], [2.878, 4.803, 13.43], [6.902, 6.338, 13.431], [5.266, 1.1, 16.084], [1.418, 10.463, 18.001], [6.32, 10.044, 14.947], [10.428, 8.967, 12.866], [2.119, 8.792, 19.85], [3.262, 6.39, 14.312], [10.318, 8.967, 14.753], [10.352, 4.911, 16.916], [8.609, 9.281, 15.045], [8.558, 10.104, 12.278], [6.242, 4.506, 14.288], [1.597, 6.026, 16.145], [0.941, 6.63, 19.148], [9.275, 7.323, 17.974], [2.423, 8.316, 12.948], [1.002, 1.997, 14.748], [2.902, 9.984, 16.458], [4.406, 2.837, 18.16]]}, "structure_after_r2SCAN": {"cell_angstrom": [10.5, 10.5, 29.0], "elements": "Si O Si O Si O Si Si O O O Si O Si O O O Si O O O O Si O Si O O O O Si O O O O O O Si Si Si Si Si O O O O O Si O O O O O O O O O Si O O O Si Si O O O Si O Si O O Si Si O O Hf Hf O O Hf O Hf O O O O Hf Hf O Hf O Hf O O Hf O O O O O Hf O Hf O O O O Hf O O O O Hf O O Hf O O Hf Hf O O Hf O Hf Hf O Hf O O O Hf O O O Hf O O O O O O Hf Hf O O Ge O O O Gd O O O Ge O O Gd Gd Gd O O O Gd Gd O", "tags": "010100001111110111111101100110010010111010000111100000100001010011010010121221122121122112221112211121211111221211112211122212121221221222121222111111111111111111111", "positions_angstrom": [[3.743, 9.258, 7.178], [8.576, 2.673, 10.045], [0.996, 9.025, 6.336], [3.752, 1.531, 10.778], [5.669, 6.847, 7.344], [3.729, 0.395, 7.391], [1.188, 6.043, 6.017], [9.689, 3.949, 5.786], [7.57, 7.371, 11.013], [1.212, 9.975, 15.0], [7.772, 3.324, 12.414], [8.714, 1.249, 9.232], [1.36, 8.526, 10.548], [1.739, 4.094, 10.654], [6.398, 7.084, 8.769], [9.902, 8.012, 20.159], [4.499, 8.665, 14.678], [4.553, 2.224, 16.451], [0.488, 4.636, 9.762], [8.922, 0.05, 10.243], [7.339, 0.835, 13.262], [1.354, 2.531, 11.033], [3.985, 4.706, 6.138], [5.868, 2.951, 10.684], [3.72, 9.46, 19.813], [5.349, 4.508, 5.213], [6.988, 3.467, 7.046], [3.046, 1.68, 15.982], [1.92, 3.96, 14.492], [10.188, 5.199, 8.451], [9.614, 4.097, 7.413], [6.884, 8.868, 12.914], [8.946, 6.193, 8.736], [3.477, 3.138, 6.377], [9.822, 1.503, 13.16], [4.702, 2.614, 8.458], [3.966, 7.644, 13.541], [8.345, 2.082, 13.403], [4.413, 2.819, 10.023], [4.295, 1.884, 7.074], [7.387, 3.454, 10.81], [2.595, 9.152, 6.029], [4.532, 5.652, 7.389], [8.241, 4.316, 5.08], [0.747, 9.041, 7.947], [3.252, 3.984, 10.021], [1.525, 9.054, 12.076], [6.794, 8.303, 16.571], [8.072, 2.779, 14.827], [8.18, 1.117, 6.042], [0.695, 7.567, 5.67], [9.844, 1.242, 8.051], [0.072, 10.287, 5.848], [0.232, 5.026, 5.199], [1.848, 0.313, 9.496], [2.716, 5.594, 5.613], [6.854, 4.629, 5.895], [5.634, 1.477, 6.262], [7.288, 1.22, 8.453], [5.0, 7.236, 12.343], [9.772, 1.103, 6.4], [6.647, 7.36, 12.424], [5.046, 8.304, 6.841], [3.22, 8.6, 8.571], [7.309, 4.971, 10.304], [7.593, 6.422, 9.669], [6.85, 6.189, 6.405], [1.797, 9.222, 9.152], [0.929, 5.877, 7.628], [10.278, 2.436, 5.602], [2.182, 1.155, 10.829], [7.044, 1.832, 6.957], [4.822, 8.213, 20.206], [3.49, 2.7, 21.76], [8.521, 9.855, 19.748], [2.241, 6.192, 23.346], [6.344, 4.447, 23.77], [1.841, 0.175, 12.098], [0.784, 8.27, 18.46], [1.094, 4.443, 23.773], [2.241, 2.695, 23.346], [4.609, 4.362, 20.013], [8.739, 2.694, 21.76], [1.93, 7.885, 16.804], [1.915, 5.022, 11.968], [10.153, 7.943, 22.242], [7.491, 2.695, 23.347], [7.356, 3.253, 17.759], [3.353, 2.672, 19.656], [1.096, 7.943, 23.766], [4.903, 7.947, 22.242], [6.018, 9.696, 21.957], [3.944, 0.653, 20.006], [8.179, 2.798, 19.724], [2.112, 4.321, 20.305], [1.096, 0.945, 23.769], [8.738, 6.198, 21.76], [1.656, 2.295, 18.743], [9.68, 2.793, 18.415], [3.052, 6.014, 19.616], [3.537, 4.448, 23.718], [5.805, 4.5, 18.316], [0.767, 6.191, 21.957], [4.384, 9.354, 18.185], [4.548, 4.016, 13.018], [4.626, 6.293, 18.258], [5.838, 7.874, 18.334], [2.693, 4.665, 17.879], [0.769, 2.695, 21.956], [3.487, 9.694, 21.758], [8.059, 5.169, 15.768], [10.154, 4.443, 22.243], [7.125, 6.16, 18.004], [7.166, 4.54, 19.906], [10.726, 0.976, 18.117], [10.366, 7.081, 15.239], [8.788, 0.948, 23.718], [2.24, 9.693, 23.343], [8.42, 7.038, 16.235], [10.0, 0.84, 20.105], [9.625, 9.735, 18.06], [10.154, 0.946, 22.242], [6.345, 0.945, 23.772], [7.489, 6.196, 23.345], [8.941, 3.455, 16.54], [3.538, 7.945, 23.717], [8.535, 6.362, 19.601], [3.538, 0.947, 23.711], [10.289, 1.79, 16.236], [8.785, 4.446, 23.715], [4.903, 4.446, 22.243], [5.15, 3.692, 15.974], [8.789, 7.946, 23.718], [8.738, 9.697, 21.761], [0.792, 4.205, 18.753], [6.017, 2.696, 21.958], [3.488, 6.196, 21.76], [6.346, 7.948, 23.769], [9.761, 4.657, 20.072], [0.765, 9.694, 21.956], [7.386, 0.973, 19.63], [4.906, 0.945, 22.241], [7.492, 9.695, 23.347], [6.017, 6.197, 21.955], [7.377, 8.156, 19.604], [3.012, 4.679, 13.336], [7.129, 6.277, 13.483], [5.416, 0.9, 16.027], [1.686, 10.172, 18.045], [6.527, 9.858, 14.94], [10.614, 8.775, 12.853], [2.431, 8.369, 19.719], [3.346, 6.261, 14.225], [10.498, 8.75, 14.725], [10.578, 4.591, 16.835], [8.788, 9.097, 14.941], [8.693, 9.883, 12.23], [6.422, 4.353, 14.236], [1.822, 5.769, 16.139], [1.201, 6.304, 18.902], [9.491, 7.034, 17.867], [2.689, 8.296, 12.81], [1.185, 1.782, 14.612], [3.139, 9.784, 16.383], [4.646, 2.585, 18.086]]}, "run_times": ["melt and quench of 2 cells with the learned potential PET-MAD, 64 runs (165 atoms): 3,140 to 6,475 s each on 4 vCPUs (AMD EPYC, Intel Xeon).", "r²SCAN relaxation in VASP, 128 runs (165 atoms): 1,196 to 7,557 s each on 16 vCPUs (AMD EPYC, Intel Xeon).", "HSE06 single point in VASP, 4 runs (165 atoms): 1,632 to 2,377 s each on 16 vCPUs (AMD EPYC)."]}